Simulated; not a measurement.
{"formula": "C30H18N4", "space_group": "P-1", "property": "Bader charges", "method": {"name": "r²SCAN+rVV10, with Bader's analysis of the density", "program": "our DFT code", "known_error": "In our tests on over 100 crystals, our DFT code's and VASP's mean charges of an element differed by 0.01 e in the median, and by about 0.3 e at most, in perchlorates, where our DFT code's match a calculation with all the electrons."}, "notes": ["Sites are numbered by element in the order of the structure's list, and are given only where an element's atoms differ by 0.05 e or more.", "A Bader charge is not an oxidation state: in a salt it's usually smaller, and in an alloy it also counts how the atoms share the space.", "Our own script averages the atoms' charges, and gives any maximum of the density on a bond between two like atoms of a non-metal or metalloid to those atoms."], "caution": "The crystal's structure or ground state is in some doubt; see the notes after the results.", "structure": {"cell": {"a": 6.616, "b": 8.92, "c": 9.233, "alpha": 105.47, "beta": 100.3, "gamma": 95.28}, "sites": [["C", "2i", 0.0109, 0.1464, 0.4753], ["C", "2i", 0.0346, 0.98, 0.652], ["C", "2i", 0.0478, 0.1348, 0.6294], ["C", "2i", 0.0683, 0.9539, 0.8071], ["C", "2i", 0.0953, 0.2748, 0.749], ["C", "2i", 0.1074, 0.4225, 0.7177], ["C", "2i", 0.1399, 0.2904, 0.9084], ["C", "2i", 0.3741, 0.7024, 0.1487], ["C", "2i", 0.3972, 0.8588, 0.1495], ["C", "2i", 0.3999, 0.6622, 0.2859], ["C", "2i", 0.451, 0.7791, 0.4273], ["C", "2i", 0.447, 0.9801, 0.2882], ["C", "2i", 0.4748, 0.94, 0.4291], ["C", "2i", 0.4792, 0.7427, 0.5705], ["C", "2i", 0.4711, 0.1422, 0.2932], ["H", "2i", 0.0448, -0.0039, 0.1286], ["H", "2i", 0.0186, 0.2626, 0.4588], ["H", "2i", 0.0536, 0.8285, 0.7956], ["H", "2i", 0.222, 1.0103, 0.8752], ["H", "2i", 0.3343, 0.6106, 0.0401], ["H", "2i", 0.3752, 0.8881, 0.0416], ["H", "2i", 0.3775, 0.5393, 0.2827], ["H", "2i", 0.4566, 0.6202, 0.5686], ["H", "2i", 0.4483, 0.1729, 0.186], ["N", "2i", 0.1193, 0.5446, 0.6956], ["N", "2i", 0.1811, 0.3153, 0.0409]], "relaxed_in": "r²SCAN+rVV10", "starting_structure": "a measured one from the Crystallography Open Database"}, "values": {"mean_charges_e": {"C": 0.13, "H": 0.06, "N": -1.23}, "charges_of_unlike_sites_e": {"C1": -0.01, "C2": 0.02, "C3": 0.04, "C4": -0.02, "C5": 0.19, "C6": 0.95, "C7": 0.95, "C8": -0.03, "C9": -0.05, "C10": -0.04, "C11": -0.01, "C12": -0.02, "C13": -0.02, "C14": -0.03, "C15": -0.02, "H1": 0.04, "H2": 0.11, "H3": 0.08, "H4": 0.03, "H5": 0.07, "H6": 0.04, "H7": 0.08, "H8": 0.06, "H9": 0.07}, "mean_basin_volumes_Å3": {"C": 9.8, "H": 6.5, "N": 23.1}}, "ground_state": {"method": "r²SCAN+rVV10", "program": "our DFT code", "energy_above_hull_meV_per_atom": 251, "magnetic_order": "none"}, "notes_on_the_results": {"notes": ["The remaining notes are on the crystal's structure and ground state.", "Its volume ends 8% smaller than in the measured structure from which it began. The calculation leaves out thermal and zero-point expansion.", "In our tests on crystals of molecules, so narrow a gap in r²SCAN+rVV10 was typically 25 to 40% narrower than HSE06's, which may itself be too narrow."]}, "run_times": {"this_property": ["Our DFT code, r²SCAN+rVV10 single point with Bader charges (52 atoms, 96 k-points): 36 s on 16 vCPUs (AMD EPYC)."]}}